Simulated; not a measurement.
{"material": "amorphous Ge₄₆Si₁₇Se₃₇", "family": "infrared chalcogenide glasses", "design": {"base": "Ge", "second": "Si", "second_percent": 17, "third": "Se", "third_percent": 37, "fourth": null, "fourth_percent": 0}, "nominal_atomic_percent": {"Ge": 46.0, "Se": 37.0, "Si": 17.0}, "method": "One cell of this glass, which learned potentials quenched from the melt and DFT then relaxed. One cell's values scatter about the glass's. The melts were cooled under a load, which was chosen to bring six trial glasses near their measured densities. So fast a quench leaves more disorder than a real glass has, and the composition may really crystallise or unmix. VASP then calculated the cells in r²SCAN+rVV10 at one k-point, without spin. A cell counts as relaxed if no force is over 0.15 eV/Å. A learned potential proposes how the ions follow a strain or a field, and directions in which it slides are pinned. That can leave one cell's modulus a fifth too high. The moduli are Voigt's averages, an upper bound. Neighbours are counted within 0.4 Å of the sum of their covalent radii but not across four-membered rings, and their means are over the atoms. The mean bond length averages each kind of bond's median. The formation energy is from the elements' crystals and molecules, whose runs had their own cutoff and k-meshes, with no correction. The electrons' responses are plain r²SCAN's. The spectrum is of independent electrons on a finer mesh, with the empty bands raised by HSE06's shift. Tauc's line is fitted where α is 100,000 to 400,000 per cm. The index is at 1550 nm, from that spectrum alone. The index leaves out the defects' absorption, below the Tauc gap or under 0.25 eV in r²SCAN. A nearly gapless cell's index can be a fifth from the others'.", "check_against_measurements": {"summary": "Against measurements on chalcogenide films and glasses, this method's mean error, and its root-mean-square error in a change, were: density 3% low and 4% (32 cases, and 1 with no value); Young's modulus 14% low and 20% (32 cases); index 7% high and 11% (18 cases); dielectric constant κ 4% high and 24% (8 cases, and 2 with no value); Tauc gap 22% low and 29% (27 cases). Over amorphous materials of all sorts, they were 1% high and 2% for 50 bond lengths, and 1% high and 13% for 53 coordination numbers. Between like materials the Tauc gap did no better than predicting no change. There were too few cases to judge dielectric constant κ. No formation energy or thermal conductivity was compared.", "properties": {"density": {"bar": "met", "least_change_taken_as_resolved": "10%"}, "Young's modulus": {"bar": "missed, with an error in a change of 20%, against a bar of 13% and 44% for predicting no change", "least_change_taken_as_resolved": "22%"}, "refractive index": {"bar": "missed, with an error in a change of 11%, against a bar of 3.5% and 22% for predicting no change", "least_change_taken_as_resolved": "13%"}, "mean bond length": {"bar": "missed, with an error in a change of 2.7% among films, against a bar of 2% and 22% for predicting no change", "least_change_taken_as_resolved": "4%"}, "mean coordination number": {"bar": "missed, with an error in a change of 13% (15% among films), against a bar of 10% and 69% for predicting no change", "least_change_taken_as_resolved": "17%"}}, "failed": {"Tauc gap, between like materials": "an error in a change of 29%, against a bar of 9% and 24% for predicting no change"}}, "atoms_in_the_cell": {"Ge": 46, "Se": 37, "Si": 17}, "density_g_per_cm3": 4.477, "youngs_modulus_gpa": 45.416, "mean_coordination": 3.28, "mean_bond_length_angstrom": 2.43, "formation_energy_ev_per_atom": -0.08, "static_dielectric_constant": 16.341, "refractive_index": 3.623, "tauc_gap_ev": 0.866, "bulk_modulus_gpa": 30.544, "shear_modulus_gpa": 18.135, "electronic_dielectric_constant": 11.23, "hse06_gap_between_levels_at_gamma_ev": 1.051, "failures": [], "structure_from_the_learned_potential": {"cubic_cell_side_angstrom": 13.634, "positions_angstrom": {"Ge": [[12.239, 12.195, 8.822], [9.513, 9.021, 11.79], [9.954, 11.489, 12.366], [10.136, 2.981, 1.016], [2.332, 6.666, 13.477], [12.022, 11.823, 0.091], [0.068, 13.122, 12.439], [12.602, 2.322, 8.039], [6.096, 12.278, 9.635], [11.399, 8.739, 10.145], [6.723, 7.853, 5.233], [10.68, 7.912, 0.097], [10.969, 5.216, 0.048], [8.509, 12.534, 8.904], [1.199, 7.607, 11.461], [0.345, 11.642, 10.5], [8.842, 1.737, 12.9], [8.021, 0.747, 3.821], [9.847, 4.848, 9.434], [12.98, 1.745, 11.778], [12.206, 0.215, 6.894], [7.775, 7.317, 11.008], [0.733, 1.868, 9.701], [8.716, 10.402, 2.387], [5.515, 4.712, 13.478], [3.729, 3.043, 7.263], [10.352, 2.519, 8.991], [10.415, 12.775, 10.379], [6.437, 2.084, 7.47], [12.669, 9.468, 0.138], [13.42, 5.715, 10.761], [9.092, 12.88, 2.047], [8.742, 1.041, 7.686], [4.569, 0.552, 10.288], [5.402, 2.216, 4.573], [10.604, 1.439, 11.151], [8.234, 12.993, 13.394], [2.68, 12.31, 7.679], [8.985, 5.201, 11.643], [1.338, 4.222, 9.763], [7.258, 3.491, 12.053], [3.92, 5.764, 2.269], [12.957, 4.153, 12.586], [2.811, 1.061, 8.571], [5.834, 11.986, 13.333], [11.673, 6.437, 9.303]], "Se": [[5.623, 7.107, 12.349], [13.234, 7.437, 5.638], [10.046, 0.438, 5.764], [9.86, 6.588, 6.031], [9.173, 3.065, 3.335], [9.8, 8.285, 2.323], [5.124, 12.041, 7.465], [5.466, 5.32, 9.079], [6.546, 2.09, 10.085], [3.074, 4.682, 11.67], [1.971, 0.283, 1.901], [6.045, 1.821, 2.074], [9.104, 10.476, 7.712], [5.615, 4.713, 4.051], [12.11, 1.68, 1.65], [3.981, 0.903, 12.624], [2.449, 6.023, 4.35], [7.573, 5.402, 1.102], [13.238, 3.527, 4.533], [1.726, 4.92, 7.443], [0.469, 8.775, 1.975], [2.91, 2.129, 4.942], [5.967, 10.565, 11.276], [0.112, 13.603, 5.117], [2.902, 7.95, 9.784], [2.649, 11.511, 10.015], [7.55, 10.38, 4.579], [11.237, 10.704, 4.7], [2.856, 10.967, 0.135], [4.648, 12.188, 3.371], [4.568, 8.428, 3.94], [6.651, 9.847, 1.094], [5.886, 8.633, 7.434], [12.607, 5.701, 2.04], [2.223, 3.625, 1.725], [1.257, 10.134, 5.496], [7.654, 3.955, 6.452]], "Si": [[0.645, 5.109, 0.69], [13.356, 9.451, 11.429], [1.766, 3.946, 3.974], [11.459, 13.13, 1.983], [7.111, 3.804, 2.58], [12.71, 12.128, 3.701], [8.539, 5.651, 7.651], [11.935, 6.167, 6.963], [13.234, 4.194, 6.721], [4.238, 6.371, 10.626], [0.859, 10.641, 3.289], [6.949, 7.057, 8.657], [2.66, 11.776, 2.283], [5.711, 10.188, 3.197], [11.357, 10.119, 8.15], [12.664, 9.588, 6.121], [2.262, 13.17, 13.37]]}}, "structure_relaxed_by_dft": {"cubic_cell_side_angstrom": 13.572, "positions_angstrom": {"Ge": [[12.196, 12.118, 8.691], [9.453, 8.972, 11.739], [9.885, 11.43, 12.263], [10.1, 2.91, 0.969], [2.054, 7.243, 0.591], [11.969, 11.791, 0.052], [0.085, 13.11, 12.34], [12.548, 2.293, 7.984], [6.012, 12.222, 9.495], [11.352, 8.673, 10.088], [6.728, 7.804, 5.36], [10.57, 7.805, 0.089], [10.817, 5.147, 13.522], [8.444, 12.44, 8.826], [1.288, 7.637, 11.708], [0.347, 11.618, 10.42], [8.826, 1.658, 12.832], [7.942, 0.737, 3.77], [9.853, 4.836, 9.419], [12.954, 1.82, 11.729], [12.186, 0.211, 6.776], [7.733, 7.275, 11.005], [0.734, 1.868, 9.631], [8.699, 10.295, 2.402], [5.448, 4.614, 13.442], [3.72, 3.21, 7.154], [10.266, 2.486, 8.897], [10.375, 12.707, 10.278], [6.416, 2.12, 7.396], [12.487, 9.419, 0.088], [13.514, 5.746, 10.822], [9.009, 12.802, 2.011], [8.677, 0.984, 7.586], [4.605, 0.607, 10.142], [5.341, 2.23, 4.609], [10.588, 1.442, 11.078], [8.128, 12.86, 13.281], [2.566, 12.349, 7.587], [8.944, 5.136, 11.64], [1.374, 4.215, 9.717], [7.223, 3.403, 12.034], [4.056, 6.16, 2.369], [12.955, 4.213, 12.608], [2.843, 1.165, 8.438], [5.703, 11.919, 13.304], [11.744, 6.385, 9.326]], "Se": [[5.566, 6.967, 12.341], [13.154, 7.371, 5.516], [10.015, 0.381, 5.686], [9.863, 6.717, 6.112], [9.181, 3.009, 3.286], [9.832, 8.218, 2.372], [5.061, 12.049, 7.289], [5.489, 5.281, 9.015], [6.685, 2.022, 10.025], [3.167, 4.312, 11.426], [2.019, 0.241, 1.848], [6.049, 1.824, 2.043], [9.025, 10.316, 7.693], [5.667, 4.68, 4.116], [12.09, 1.669, 1.632], [4.187, 0.775, 12.55], [2.401, 6.02, 4.231], [7.497, 5.427, 1.121], [13.178, 3.552, 4.48], [1.697, 5.012, 7.4], [0.276, 8.614, 1.982], [2.848, 2.136, 4.916], [5.852, 10.549, 11.191], [0.127, 13.567, 4.952], [2.918, 7.89, 9.926], [2.648, 11.494, 9.931], [7.49, 10.314, 4.584], [11.154, 10.695, 4.712], [2.786, 10.844, 0.065], [4.616, 12.034, 3.35], [4.517, 8.34, 3.973], [6.665, 9.673, 1.094], [5.8, 8.657, 7.477], [12.287, 5.645, 2.09], [2.043, 3.55, 1.611], [1.265, 10.098, 5.453], [7.824, 3.952, 6.469]], "Si": [[0.571, 5.25, 0.868], [13.313, 9.417, 11.372], [1.763, 3.915, 3.83], [11.38, 13.066, 1.947], [7.107, 3.803, 2.589], [12.646, 12.03, 3.625], [8.519, 5.718, 7.673], [11.928, 6.141, 6.96], [13.19, 4.166, 6.675], [4.191, 6.185, 10.624], [0.865, 10.536, 3.247], [6.895, 7.065, 8.666], [2.65, 11.655, 2.215], [5.717, 10.061, 3.145], [11.3, 10.02, 8.075], [12.594, 9.495, 6.057], [2.313, 13.092, 13.225]]}}, "run_times": ["melt and quench on a learned NEP in LAMMPS, and an anneal on PET-MAD-S 1.6, 6 runs (100 atoms): 765 to 999 s each on 4 vCPUs (AMD EPYC, Intel Xeon).", "r²SCAN+rVV10 relaxation in VASP, 6 runs (100 atoms): 310 to 668 s each on 16 vCPUs (AMD EPYC, Intel Xeon).", "r²SCAN response to a field in VASP, 4 runs (100 atoms): 1,581 to 2,687 s each on 16 vCPUs (AMD EPYC, Intel Xeon).", "r²SCAN+rVV10 force constants in VASP, 4 runs (100 atoms): 354 to 676 s each on 16 vCPUs (AMD EPYC, Intel Xeon).", "r²SCAN+rVV10 elastic constants in VASP, 6 runs (100 atoms): 639 to 879 s each on 16 vCPUs (AMD EPYC, Intel Xeon).", "HSE06 levels in VASP, 4 runs (100 atoms): 99 to 181 s each on 16 vCPUs (AMD EPYC).", "r²SCAN optical spectrum in VASP, 4 runs (100 atoms): 384 to 448 s each on 16 vCPUs (AMD EPYC)."]}